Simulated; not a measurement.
{"conductor": "IrAl (CsCl type)", "boundary": "Σ9 (111)/(-1-15)[1-10] asymmetric tilt boundary", "disorientation_deg": 38.9, "series": ["The resistance of grain boundaries in IrAl (CsCl type): the misorientation of the (114) twin, on other planes through [1-10]", "The resistance of the Σ9 (111)/(-1-15)[1-10] asymmetric tilt boundary in cubic conductors"], "method": "Landauer transmission at zero bias between two semi-infinite perfect crystals, from plane-wave PAW DFT in our DFT code, in r²SCAN, PBEsol, LAK (the meta-GGA of Lebeda, Aschebrock and Kümmel) and PBEsol+SOC (with spin–orbit coupling), all on one structure. The junction's potential comes from a slab of 173 atoms, with about 15 Å or more of each crystal, k-points that span 57 Å or more, Fermi–Dirac occupations at 300 K and no search for lower electronic states. Each crystal's potential comes from a bulk run of its own. The plane waves fade out smoothly around 570 eV in r²SCAN, 330 eV in PBEsol, 570 eV in LAK and 330 eV in PBEsol+SOC. The conductance per area, G, is averaged over the electrons' energies at 300 K, with the atoms at rest, and is summed over 983 inequivalent k-points in r²SCAN, which the program refined. With G₁ and G₂ the perfect crystals' ballistic conductances, the specific resistance is 1/G − (1/G₁ + 1/G₂)/2, a formula that takes the arriving electrons' directions to be randomised. 1 fΩ m² is 10⁻¹⁵ Ω m². In r²SCAN, PBEsol, LAK and PBEsol+SOC we left out the program's second self-consistent run, at 300 K and on refined k-points.", "structure_found_by": "The clean boundary is flat, ordered and at 0 K. 802 trials on interatomic potentials, ranked by the learned potential PET-MAD, proposed its forms, at the crystal's own composition. r²SCAN relaxed the best in a periodic bicrystal, whose boundaries are about 15 Å apart, and this is the lowest that ended soundly, or the simplest that ties with it. It was then set between two perfect crystals at r²SCAN's lattice, which were held at the offset of that bicrystal's grains, and r²SCAN relaxed the 21 Å between them again, in a slab with about 7 Å or more of each.", "tests": "On 15 ordered grain boundaries in 11 conductors, 25 Å of each crystal in the slab changed the resistance by at most 0.5%. Relaxing a region about 10 Å thicker around each of those boundaries changed its resistance by at most 2%. As a second code, SIESTA with TBtrans repeated 200 of our smaller ordered boundaries in PBEsol, on the same structures and by the same formula. Of those, 95 had a guest, and 183 were drawn at random. It gave no result on 2 more. Our DFT code's whole resistance differed from SIESTA's by a median 1.3%, and by at most 20%.", "lab_check": "We found no usable measurement of the resistance of a boundary or fault in such a compound. On elemental metals' clean boundaries this method missed its lab check, as in earlier studies, since real polycrystals resisted up to several times as much.", "doubts": ["Some of these results are doubtful; see the notes after them."], "results": {"r²SCAN": {"specific_resistance_fOhm_m2": 12.7, "conductance_per_fOhm_m2": 0.06287, "perfect_crystal's_ballistic_conductance_per_fOhm_m2": {"lower grain": 0.31, "upper grain": 0.316}, "percent_of_channels_reflected": {"lower grain": 79.7, "upper grain": 80.1}, "percent_that_must_reflect_for_want_of_a_channel_at_the_same_wavevector_of_this_cell": {"lower grain": 16.0, "upper grain": 18.0}, "program's_estimate_of_the_k_sum's_error_in_the_conductance_percent": 0.8}, "PBEsol": {"specific_resistance_fOhm_m2": 12.1, "conductance_per_fOhm_m2": 0.066, "perfect_crystal's_ballistic_conductance_per_fOhm_m2": {"lower grain": 0.327, "upper grain": 0.334}, "percent_of_channels_reflected": {"lower grain": 79.8, "upper grain": 80.2}, "percent_that_must_reflect_for_want_of_a_channel_at_the_same_wavevector_of_this_cell": {"lower grain": 15.0, "upper grain": 16.0}, "program's_estimate_of_the_k_sum's_error_in_the_conductance_percent": 0.8}, "LAK": {"specific_resistance_fOhm_m2": 14.0, "conductance_per_fOhm_m2": 0.0571, "perfect_crystal's_ballistic_conductance_per_fOhm_m2": {"lower grain": 0.282, "upper grain": 0.285}, "percent_of_channels_reflected": {"lower grain": 79.8, "upper grain": 80.0}, "percent_that_must_reflect_for_want_of_a_channel_at_the_same_wavevector_of_this_cell": {"lower grain": 20.0, "upper grain": 21.0}, "program's_estimate_of_the_k_sum's_error_in_the_conductance_percent": 0.9}, "PBEsol+SOC": {"specific_resistance_fOhm_m2": 13.6, "conductance_per_fOhm_m2": 0.05934, "perfect_crystal's_ballistic_conductance_per_fOhm_m2": {"lower grain": 0.308, "upper grain": 0.314}, "percent_of_channels_reflected": {"lower grain": 80.7, "upper grain": 81.1}, "percent_that_must_reflect_for_want_of_a_channel_at_the_same_wavevector_of_this_cell": {"lower grain": 16.0, "upper grain": 17.0}, "program's_estimate_of_the_k_sum's_error_in_the_conductance_percent": 0.8}}, "range_across_methods_as_percent_of_their_mean": 14.2, "resistivity_that_one_such_boundary_across_a_line_every_10_nm_would_add_uOhm_cm": {"r²SCAN": 127, "PBEsol": 121, "LAK": 140, "PBEsol+SOC": 136}, "copper_calculated_likewise": {"boundary": "Σ5 (210)[001] symmetric tilt boundary", "specific_resistance_fOhm_m2": {"r²SCAN": 0.142, "PBEsol": 0.14, "LAK": 0.146}, "this_boundary's_over_that": {"r²SCAN": 89, "PBEsol": 86, "LAK": 96}}, "the_boundary": {"about": "In r²SCAN, for the clean boundary in the periodic bicrystal. A bond joins unlike atoms within 3.24 Å. An atom is disturbed if its neighbours lie, as a root mean square, over a tenth of the shortest bond from their places in either grain.", "lattice_constants_A": [2.994, 2.994, 2.994], "energy_J_m2": 1.6, "excess_volume_A3_per_A2": 0.51, "repeat's_area_A2": 46.6, "the_boundary's_plane_is": "no mirror or glide plane", "disturbed_atoms_per_nm2": 38.7, "net_bonds_missing_per_nm2": 12.9, "shortest_distances_A": {"bicrystal": {"Al–Al": 2.66, "Al–Ir": 2.37, "Ir–Ir": 2.73}, "bulk": {"Al–Al": 2.99, "Al–Ir": 2.59, "Ir–Ir": 2.99}}}, "its_electrons": {"method": "r²SCAN", "percent_reflected_at_0.15_eV_below_the_Fermi_level_at_it_and_0.15_eV_above": [74, 80, 82], "least_and_most_Bader_charge_e": {"between_the_crystals": {"Al": [2.01, 2.34], "Ir": [-2.97, -1.91]}, "in_the_lower_crystal": {"Al": 2.33, "Ir": -2.33}}}, "structure": {"repeat_in_the_plane_A": [[4.2336, 0.0, 0.0], [2.1168, 10.9992, 0.0]], "lower_crystal": {"fills_the_heights_below_A": 4.225, "vectors_A": [[-2.1168, 3.6664, 0.0], [-4.2336, 0.0, 0.0], [-2.1168, 1.2221, 1.7284]], "atoms_A": [["Ir", 2.117, 0.0, 7.25], ["Al", 2.117, 0.0, 9.842]]}, "atoms_between_A": [["Al", 2.117, 7.34, 4.642], ["Al", 2.117, -0.003, 4.648], ["Al", 4.234, 3.666, 4.634], ["Ir", 2.117, 9.779, 5.524], ["Ir", 2.117, 2.442, 5.508], ["Ir", 4.234, 6.117, 5.513], ["Al", 4.234, 8.564, 6.392], ["Al", 4.234, 1.215, 6.378], ["Al", 2.117, 4.895, 6.353], ["Ir", 4.234, 3.667, 7.212], ["Ir", 2.117, -0.002, 7.243], ["Ir", 2.117, 7.346, 7.231], ["Al", 2.117, 2.433, 8.088], ["Al", 4.234, 6.132, 8.107], ["Al", 2.117, 9.78, 8.16], ["Ir", 2.117, 4.896, 8.894], ["Ir", 4.234, 1.215, 8.948], ["Ir", 4.234, 8.569, 8.969], ["Al", 4.234, 3.677, 9.799], ["Al", 2.117, 7.361, 9.858], ["Al", 4.234, 10.972, 9.909], ["Ir", 2.117, 2.438, 10.617], ["Ir", 4.234, 6.134, 10.625], ["Ir", 2.117, 9.769, 10.732], ["Al", 2.117, 4.918, 11.426], ["Al", 4.234, 1.195, 11.528], ["Al", 4.234, 8.554, 11.728], ["Ir", 4.234, 3.695, 12.28], ["Ir", 2.117, 7.336, 12.398], ["Ir", 4.234, 10.937, 12.486], ["Al", 2.117, 2.547, 13.241], ["Al", 4.234, 6.438, 13.654], ["Al", 2.117, 9.617, 13.85], ["Ir", 2.117, 4.95, 13.86], ["Ir", 4.234, 1.341, 13.952], ["Al", 4.234, 3.646, 14.962], ["Al", 2.117, 0.615, 15.056], ["Ir", 2.117, 7.331, 15.21], ["Ir", 4.234, 9.276, 15.79], ["Al", 2.117, 4.817, 16.228], ["Ir", 4.234, 0.275, 16.477], ["Al", 4.234, 6.809, 16.55], ["Ir", 2.117, 2.32, 17.018], ["Al", 2.117, 8.887, 17.176], ["Ir", 4.234, 4.371, 17.534], ["Al", 4.234, 10.861, 17.801], ["Ir", 2.117, 6.436, 18.126], ["Al", 4.234, 1.927, 18.337], ["Ir", 4.234, 8.426, 18.695], ["Al", 2.117, 3.94, 18.969], ["Ir", 2.117, 10.457, 19.308], ["Al", 4.234, 5.977, 19.519], ["Ir", 2.117, 1.489, 19.887], ["Al", 2.117, 8.03, 20.115], ["Ir", 4.234, 3.53, 20.444], ["Al", 4.234, 10.046, 20.698], ["Ir", 2.117, 5.575, 20.995], ["Al", 4.234, 1.085, 21.278], ["Ir", 4.234, 7.599, 21.579], ["Al", 2.117, 3.12, 21.857], ["Ir", 2.117, 9.632, 22.167], ["Al", 4.234, 5.152, 22.426], ["Ir", 2.117, 0.667, 22.751], ["Al", 2.117, 7.189, 23.009], ["Ir", 4.234, 2.705, 23.316], ["Al", 4.234, 9.218, 23.593], ["Ir", 2.117, 4.744, 23.875], ["Al", 4.234, 0.256, 24.174], ["Ir", 4.234, 6.771, 24.455], ["Al", 2.117, 2.296, 24.752]], "upper_crystal": {"fills_the_heights_above_A": 24.895, "vectors_A": [[-4.2336, 0.0, 0.0], [2.1168, -10.9992, 0.0], [-2.1168, 2.0369, 0.5761]], "atoms_A": [["Ir", 2.117, 5.546, 21.007], ["Al", 2.117, 3.102, 21.871]]}}, "notes_on_the_results": {"doubts": ["In r²SCAN, PBEsol, LAK and PBEsol+SOC: a crystal's potential in the slab strays from its bulk's by over 0.15 eV somewhere, so the slab may be too short.", "In the transmission's longer slab r²SCAN leaves a force of 0.23 eV/Å on a relaxed atom."]}, "run_times": ["r²SCAN relaxation between two leads, in our DFT code (118 atoms): 14 s on one H200.", "r²SCAN transmission in our DFT code (173 atoms): 334 s on one H100.", "PBEsol transmission in our DFT code (173 atoms): 220 s on one H100.", "LAK transmission in our DFT code (173 atoms): 333 s on one H100.", "PBEsol+SOC transmission in our DFT code (173 atoms): 1,003 s on one H100."]}